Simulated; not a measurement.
{"formula": "AgCu2SiSe4", "space_group": "I-42m", "property": "plasma frequency and Fermi velocity", "method": {"name": "r²SCAN", "program": "The DFT code and BoltzTraP2 26.3.1", "known_error": "In our tests on 28 metals, its plasma frequencies missed the measured ones by 13% in the median and were mostly too high, most of all in the magnets Fe and FeSn, at 1.7 and 2.6 times the measured."}, "notes": ["BoltzTraP2 interpolated the bands from 114 irreducible k-points. The sums over the Fermi surface are at 300 K, without spin–orbit coupling. The plasma frequency is Drude's, unscreened. All electrons are taken to have one mean free path λ, which isn't calculated. Correlations that make electrons heavier are left out."], "caution": "The crystal's structure or ground state is in some doubt; see the notes after the results.", "values": {"plasma_frequency_eV": 2.33, "rms_fermi_velocity_1e5_m_per_s": 2.2, "resistivity_times_mean_free_path_1e-16_ohm_m2": 22.4, "lowest_plasma_frequency_eV": 2.14, "highest_plasma_frequency_eV": 2.41, "resistivity_times_mean_free_path_along_best_axis_1e-16_ohm_m2": 20.3, "resistivity_times_mean_free_path_along_worst_axis_1e-16_ohm_m2": 28.2}, "structure": {"cell": {"a": 5.75, "c": 10.584}, "sites": [["Ag", "2a", 0, 0, 0], ["Cu", "4d", 0, 0.5, 0.25], ["Si", "2b", 0, 0, 0.5], ["Se", "8i", 0.2261, 0.2261, 0.3697]], "relaxed_in": "r²SCAN", "starting_structure": "a calculated one from the Alexandria database"}, "ground_state": {"method": "r²SCAN", "program": "dft", "energy_above_hull_meV_per_atom": 10, "magnetic_order": "none", "kind_of_order_is_decided_in_this_method": false}, "notes_on_the_results": {"notes": ["The plasma frequency is 2.41 eV in the ab plane and 2.14 along c, with a root mean square of 2.33. On their own k-mesh, these sums have 0.93 states per eV and atom at the Fermi level.", "The resistivity times λ is 20.3 × 10⁻¹⁶ Ω m² in the ab plane and 28.2 along c, with a harmonic mean of 22.4.", "The remaining notes are on the crystal's structure and ground state.", "The magnetic order is undecided, since the lowest states are too close to rank with confidence."]}, "run_times": {"this_property": ["r²SCAN single point with band energies, 2 runs (8 atoms, 245 k-points): 17 s (bands at 50 k-points) and 24 s (bands at 114 k-points) on 4 vCPUs (AMD EPYC).", "r²SCAN single point with band energies (8 atoms, 245 k-points, bands at 320 k-points): 22 s on 16 vCPUs (AMD EPYC).", "BoltzTraP2, band interpolation and Boltzmann transport, 2 runs (8 atoms, 3 bands): 3 s (50 irreducible k-points) and 3 s (114 irreducible k-points) on 4 vCPUs (AMD EPYC).", "Together these used 9.0 vCPU-minutes."]}}